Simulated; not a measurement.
{"formula": "Ir2InSi", "space_group": "P2/m", "property": "plasma frequency and Fermi velocity", "method": {"name": "r²SCAN", "program": "The DFT code and BoltzTraP2 26.3.1", "known_error": "In our tests on 28 metals, its plasma frequencies missed the measured ones by 13% in the median and were mostly too high, most of all in the magnets Fe and FeSn, at 1.7 and 2.6 times the measured."}, "notes": ["BoltzTraP2 interpolated the bands from 900 irreducible k-points. The sums over the Fermi surface are at 300 K, without spin–orbit coupling. The plasma frequency is Drude's, unscreened. All electrons are taken to have one mean free path λ, which isn't calculated. Correlations that make electrons heavier are left out."], "structure": {"cell": {"a": 2.921, "b": 2.897, "c": 7.248, "beta": 96.62}, "sites": [["Ir", "2m", 0.4216, 0, 0.3027], ["In", "1b", 0, 0.5, 0], ["Si", "1f", 0, 0.5, 0.5]], "relaxed_in": "r²SCAN", "starting_structure": "a calculated one from the Alexandria database"}, "values": {"plasma_frequency_eV": 5.91, "rms_fermi_velocity_1e5_m_per_s": 10.5, "resistivity_times_mean_free_path_1e-16_ohm_m2": 15.1, "lowest_plasma_frequency_eV": 5.25, "highest_plasma_frequency_eV": 6.84, "resistivity_times_mean_free_path_along_best_axis_1e-16_ohm_m2": 11.4, "resistivity_times_mean_free_path_along_worst_axis_1e-16_ohm_m2": 19.5}, "ground_state": {"method": "r²SCAN", "program": "dft", "energy_above_hull_meV_per_atom": 101, "magnetic_order": "none"}, "notes_on_the_results": {"notes": ["The plasma frequency is 6.84 eV along c, 5.51 along b and 5.25 normal to the bc plane, with a root mean square of 5.91. On their own k-mesh, these sums have 0.19 states per eV and atom at the Fermi level.", "The resistivity times λ is 11.4 × 10⁻¹⁶ Ω m² along c, 16.7 along b and 19.5 normal to the bc plane, with a harmonic mean of 15.1."]}, "run_times": {"this_property": ["r²SCAN single point with band energies, 2 runs (4 atoms, 720 k-points): 18 s (bands at 330 k-points) and 25 s (bands at 320 k-points) on 4 vCPUs (Intel Xeon).", "r²SCAN single point with band energies (4 atoms, 720 k-points, bands at 900 k-points): 5 s on 16 vCPUs (AMD EPYC).", "BoltzTraP2, band interpolation and Boltzmann transport, 2 runs (4 atoms, 4 bands): 11 s (900 irreducible k-points) and 13 s (330 irreducible k-points) on 4 vCPUs (AMD EPYC).", "Together these used 5.8 vCPU-minutes."]}}